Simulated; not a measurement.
{"kind": "a ferroelectric domain wall's energy and its barrier to moving", "material": "HfO₂", "phase": "the polar orthorhombic phase (Pca2₁), with its long axis a, its polar and spacer layers of oxygen stacked along b, and its polar axis c. Its non-polar parent is taken as the cubic fluorite", "condition": "a bulk crystal strained across its polar axis, by 0% along a and −3% along b, with c relaxed, as in a film", "wall": "180° wall on (010), with the tetragonal pattern reversed and the polar layers in register, which is locally Pbca", "domains": "B is A under the operation (a,b,−c) about a cation's site of the cubic fluorite. The tetragonal pattern is the oxygen columns' alternating shift along a.", "route": "As the wall moves, each oxygen stays within its own tetrahedron of cations. A layer at the wall can shear into the monoclinic phase, which may be lower, and isn't counted as a form of this wall.", "method": "Plane-wave PAW DFT at 0 K, with no applied field and no zero-point energy, in our DFT code, whose builds are named with the runs below. The main method is r²SCAN+rVV10, on whose forces the structures were relaxed. The periodic cell has 132 sites and two walls, and is 54 Å long. Its first two vectors are the single domain's, and its third was free, under that domain's own stress, so that the energies are enthalpies. The two domains were joined at a plane and relaxed, from 1 start. The learned potential PET-MAD then relaxed 15 shaken or shifted copies of one wall, and found no other low form that passed our tests, which bar a sheared one. The step is a climbing elastic band of 11 images, on which one wall moves by 4.87 Å to its next like place, everywhere at once. PET-MAD relaxed 4 starting paths, and DFT 2 of them, with steps that the potential proposed. The barrier counts from the wall's own form, and a band can pass a monoclinic layer that lies lower than its images show. For those starts and steps, a rough term for long-range electric fields was added to the potential. All that was done again in r²SCAN and PBEsol, each from its own relaxed crystal. The values in LDA and HSE06 are single points on the main method's structures, stretched to each one's own lattice, which tend to agree better than separate relaxations would. Our DFT code's energies are on a 4×4×1 k-mesh through Γ, where the relaxations had it shifted, at a cutoff of 540 eV (510 in HSE06). Its search for lower electronic states was on for each of those points, which were closed shells, without spin. A real wall moves far more easily, by small nuclei and with the help of heat.", "numerical_checks": "In a few early wurtzites and PbTiO₃, VASP's wall energies and barriers on the same structures lay within 3% of these. In 19 walls a search three times as wide changed no energy by over 0.1%, and lowered no barrier by over 3.4 mJ/m² (7%). In short cells of 17 wurtzites and PbTiO₃ the RPA's wall energies lay 3 to 14% over r²SCAN's, and its barriers within 9%. In AgI, CuI and CuBr its energies were 25 to 290% higher, and its barriers up to 41%. In nine fluorites its energies lay within 3%, but for the Pbca wall's, which were about 10 mJ/m² (35 to 71%) lower, and its barriers were up to 54% higher. In longer cells GaN's values moved by under 1%, and the energy and barrier of PbTiO₃'s 90° wall by 1.5 and 11%.", "series": ["The 180° wall on (010), with the tetragonal pattern reversed and the polar layers in register, which is locally Pbca, moving so that each oxygen stays within its own tetrahedron of cations, in bulk HfO₂ that is strained across its polar axis, changing the strain along b"], "lab_check": "No measured wall energy, barrier or binding energy was found for HfO₂ or ZrO₂, so these values are unchecked. Of the first twelve 180° walls calculated in Hf₀.₅Zr₀.₅O₂, the main method's lowest is the one that is locally Pbca, which is the one that has been imaged (PMC8814215). That is a weak test, since earlier calculations agree. A preprint's line scans find more La at two of HfO₂'s walls than in the domains (arXiv:2603.15041), and our mark, set beforehand, was that La paired with a vacancy binds by over 0.05 eV at more than half of the walls. It does so at four of the six that were calculated, one of them by only 0.07 eV, and the other two give no binding, since the vacancy hops. That too is weak, as it tests only a sign, and our rule for telling a hop was settled after those runs.", "wall_energy_mJ_per_m2": {"r²SCAN+rVV10": -79.1, "r²SCAN": -67.3, "PBEsol": -69.6, "LDA": -78.3, "HSE06": -59.6}, "barrier_to_one_step_mJ_per_m2": {"r²SCAN+rVV10": 655.5, "r²SCAN": 632.8, "PBEsol": 595.5, "LDA": 618.5, "HSE06": 594.8}, "agreement": "The methods agree on the sign of the wall's energy, and span 25% of the largest value. The methods agree on the sign of the barrier, and span 9% of the largest value.", "frame": "The wall lies in the xy plane, with the domain A above it and B below, and a step moves it upwards, so that B grows. From the non-polar parent, A's cations are shifted against its anions towards +x, and B's towards −x, and at a 90° wall both towards +z as well. A row is a line of atoms along x.", "in_r²SCAN+rVV10": {"single_domain": {"lattice_Å": {"a": 5.231, "b": 4.867, "c": 5.095}, "tensile_stress_GPa": {"a": -4.0, "b": -10.9, "c": 0.0}, "change_of_polarisation_as_the_wall_passes_by_Berry_phases_µC_per_cm2": 118.8}, "expansion_across_the_wall_pm": -4, "offset_of_A's_cation_lattice_from_B's_along_x_and_y_pm": [-10, 0], "rows_across_the_wall": {"columns": "element, height above the wall (Å), shift along x (Å) from the middle of its four cations in the cubic parent", "rows": ["O -7.3 0.616", "O -7.3 0.618", "O -4.9 -0.010", "O -4.9 -0.011", "O -2.4 0.638", "O -2.4 0.650", "O 0.0 0.017", "O 0.0 -0.016", "O 2.4 -0.650", "O 2.4 -0.638", "O 4.9 0.011", "O 4.9 0.010", "O 7.3 -0.618", "O 7.3 -0.616"]}, "bonds_and_charges": {"about": "An ion's neighbours are the counter-ions within 1.27 times the mean of its three shortest bonds.", "in_a_domain": {"O": {"least_and_most_Bader_charge": [-1.37, -1.36]}, "Hf": {"ions_by_number_of_neighbours": {"7": 4}, "shortest_mean_longest_bond_Å": [2.006, 2.131, 2.202], "least_and_most_Bader_charge": [2.73, 2.73]}}, "within_2.9_Å_of_the_wall": {"O": {"least_and_most_Bader_charge": [-1.37, -1.35]}, "Hf": {"ions_by_number_of_neighbours": {"7": 4}, "shortest_mean_longest_bond_Å": [2.006, 2.13, 2.195], "least_and_most_Bader_charge": [2.72, 2.72]}}, "the_same_at_the_top_of_the_step": {"Hf": {"ions_by_number_of_neighbours": {"7": 2, "8": 2}, "shortest_mean_longest_bond_Å": [2.011, 2.17, 2.514], "least_and_most_Bader_charge": [2.72, 2.75]}, "O": {"least_and_most_Bader_charge": [-1.38, -1.33]}}}, "step": {"wall's_area_in_the_cell_Å2": 26.7, "images'_energies_meV": [0, 47, 351, 837, 1090, 629, 328, 642, 1090, 820, 351, 47, 0], "share_of_the_step's_dipole_by_formal_charges": [0.0, 0.02, 0.12, 0.23, 0.36, 0.49, 0.49, 0.51, 0.63, 0.77, 0.88, 0.98, 1.0], "furthest_move": "O, by 1.87 Å", "order": "The cell's 2 moving rows go one after another.", "field_that_would_tilt_every_image_below_the_start_to_first_order_MV_per_cm": 37.0}}, "in_r²SCAN": {"lattice_Å": {"a": 5.246, "b": 4.879, "c": 5.11}, "tensile_stress_GPa": {"a": -3.8, "b": -11.0, "c": 0.0}, "change_of_polarisation_as_the_wall_passes_by_Berry_phases_µC_per_cm2": 114.9}, "in_PBEsol": {"lattice_Å": {"a": 5.228, "b": 4.867, "c": 5.095}, "tensile_stress_GPa": {"a": -3.8, "b": -10.4, "c": 0.0}, "change_of_polarisation_as_the_wall_passes_by_Berry_phases_µC_per_cm2": 119.1}, "band_edges": {"about": "On the k-mesh, with the potentials lined up in the middles of the domains.", "r²SCAN+rVV10": {"gap_of_a_single_domain_eV": 4.93, "gap_of_the_cell_with_walls_eV": 4.896, "shifts_of_its_valence_and_conduction_edges_eV": [-0.01, -0.05]}, "HSE06": {"gap_of_a_single_domain_eV": 6.074, "gap_of_the_cell_with_walls_eV": 6.035, "shifts_of_its_valence_and_conduction_edges_eV": [-0.02, -0.06]}}, "structure_in_r²SCAN+rVV10": {"about": "The atoms within 5.5 Å of the plane where the domains were joined, in Å.", "cell": [[5.095, 0.0, 0.0], [0.0, 5.231, 0.0], [0.0, 0.0, 53.451]], "atoms": ["O 1.316 1.364 -4.616", "O 3.864 1.251 -4.616", "O 1.315 3.983 -5.085", "O 3.863 3.863 -5.085", "Hf 0.054 2.801 -3.736", "Hf 2.602 -0.186 -3.736", "O 1.959 0.647 -2.021", "O 4.506 1.968 -2.021", "O 1.970 3.266 -2.820", "O 4.518 4.580 -2.820", "Hf 0.040 0.189 -1.105", "Hf 2.588 2.426 -1.105", "O 1.294 1.378 0.248", "O 3.841 1.237 0.248", "O 1.261 3.852 -0.253", "O 3.808 3.994 -0.253", "Hf -0.033 2.804 1.101", "Hf 2.514 -0.189 1.101", "O 0.584 1.965 2.815", "O 3.132 0.650 2.815", "O 0.596 4.584 2.016", "O 3.143 3.263 2.016", "Hf -0.047 0.186 3.731", "Hf 2.501 2.430 3.731", "O 1.240 1.248 5.080", "O 3.787 1.367 5.080", "O 1.239 3.867 4.611", "O 3.786 3.980 4.611"]}, "run_times": ["r²SCAN+rVV10 relaxation of the unit cell in our DFT code, with starts or steps proposed by the learned potential PET-MAD, and its Berry phases, 2 runs (12 atoms): 73 to 113 s each on 8 vCPUs (AMD EPYC).", "r²SCAN+rVV10 relaxations and elastic bands of a clean wall in our DFT code, with starts or steps proposed by the learned potential PET-MAD and a rough term for long-range fields, 2 runs (132 atoms): 29,682 to 29,923 s each on 16 vCPUs (Intel Xeon).", "r²SCAN+rVV10 single points in our DFT code, with a search for lower electronic states (132 atoms): 2,802 s on 16 vCPUs (Intel Xeon).", "LDA relaxation of the unit cell in our DFT code, with starts or steps proposed by the learned potential PET-MAD, and its Berry phases, 2 runs (12 atoms): 55 to 197 s each on 8 vCPUs (AMD EPYC, Intel Xeon).", "LDA single points in our DFT code, with a search for lower electronic states (132 atoms): 549 s on 16 vCPUs (Intel Xeon).", "HSE06 relaxation of the unit cell in our DFT code, with starts or steps proposed by the learned potential PET-MAD, 2 runs (12 atoms): 63 to 112 s each on 8 vCPUs (AMD EPYC, Intel Xeon).", "HSE06 single points in our DFT code, with a search for lower electronic states (132 atoms): 160 s on one H100.", "r²SCAN relaxation of the unit cell in our DFT code, with starts or steps proposed by the learned potential PET-MAD, and its Berry phases, 2 runs (12 atoms): 61 to 108 s each on 8 vCPUs (AMD EPYC, Intel Xeon).", "r²SCAN relaxations and elastic bands of a clean wall in our DFT code, with starts or steps proposed by the learned potential PET-MAD and a rough term for long-range fields, 2 runs (132 atoms): 19,787 to 23,770 s each on 16 vCPUs (Intel Xeon).", "r²SCAN single points in our DFT code, with a search for lower electronic states (132 atoms): 1,383 s on 16 vCPUs (Intel Xeon 6975P-C).", "PBEsol relaxation of the unit cell in our DFT code, with starts or steps proposed by the learned potential PET-MAD, and its Berry phases, 2 runs (12 atoms): 63 to 129 s each on 8 vCPUs (AMD EPYC, Intel Xeon).", "PBEsol relaxations and elastic bands of a clean wall in our DFT code, with starts or steps proposed by the learned potential PET-MAD and a rough term for long-range fields, 2 runs (132 atoms): 8,924 to 19,120 s each on 16 vCPUs (AMD EPYC, Intel Xeon).", "PBEsol single points in our DFT code, with a search for lower electronic states (132 atoms): 699 s on 16 vCPUs (Intel Xeon)."]}